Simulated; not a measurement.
{"formula": "AgF", "space_group": "Fm-3m", "property": "optical response and colour of a metal", "method": {"name": "r²SCAN", "program": "dft", "known_error": "In our tests on 21 metals, its reflectance near 633 nm missed the measured one by 4 percentage points in the median, but by 19 to 28 in copper, TiN and AuAl₂, and in an earlier test by 38 in VN."}, "notes": ["The spectrum is that of independent particles, without local fields or spin–orbit coupling. The free electrons' damping isn't calculated, but taken as 0.1 eV. The transitions between bands are smeared by 0.1 eV, and their lifetimes, which would smooth peaks and dips, are left out.", "A reflectance is a flat surface's at normal incidence, and the colour is that of its mirror reflection in daylight. They and ε are means over polarisations. The film is free-standing and has that mean ε, and the sunlight is AM1.5G. The sphere is far smaller than the wavelength, and a value for a range is a mean over photon energy.", "r²SCAN puts the filled d bands of Ag too high, so any transitions from them begin too low, in a true metal by some tenths of an eV.", "The remaining notes are on the crystal's structure and ground state.", "A real form can lie above another if it is made at high pressure or temperature. DFT can also misrank two forms, as r²SCAN puts rutile above anatase, and hcp Co above bcc.", "r²SCAN puts Cu's and Ag's filled d levels too high, so such a compound's gap is typically 1 to 2 eV too narrow, and can close."], "caution": "Some of these results are doubtful; see the notes after them.", "values": {"unscreened_plasma_energy_of_free_electrons_eV": null, "lowest_plasmon_eV": null, "interband_onset_eV": 1.65, "reflectance_percent": {"450 nm": 13, "550 nm": 15, "633 nm": 16, "650 nm": 16}, "permittivity_at_633_nm": {"ε1": 4.9, "ε2": 1.7}, "interband_ε2": {"0.5 eV": 0.0, "0.75 eV": 0.0, "1 eV": 0.0, "1.25 eV": 0.0, "1.5 eV": 0.31, "2 eV": 1.8, "3 eV": 1.7, "5 eV": 1.8}, "colour_CIELAB": {"L*": 45, "a*": 1, "b*": 4, "C*": 4}, "sunlight_absorbed_by_an_opaque_piece_percent": 86, "daylight_through_a_10_nm_film_percent": 80, "absorption_of_a_small_sphere_in_water_um2_per_um3": {"400 to 700 nm": 7.6, "700 to 1350 nm": 0.69}, "mean_interband_ε2_from_800_to_2500_nm": 0.04}, "structure": {"cell": {"a": 4.921}, "sites": [["Ag", "4a", 0, 0, 0], ["F", "4b", 0.5, 0.5, 0.5]], "relaxed_in": "r²SCAN", "starting_structure": "a measured one from the Crystallography Open Database"}, "measured": ["The measured band gap is 2.8 eV, at 4.8 K, taken here to be of the form with space group Fm-3m (quoted by Camargo-Martínez and Baquero, arXiv:1206.3780, 2012).", "A measured gap includes the effects of vibrations and of spin–orbit coupling, which usually narrow it, and an optical one is lower again by the exciton's binding. Where the gap is indirect, a value that isn't said to be direct or indirect may be the lowest direct gap."], "ground_state": {"method": "r²SCAN", "program": "dft", "energy_above_hull_meV_per_atom": 20, "magnetic_order": "none"}, "notes_on_the_results": {"notes": ["A gap has been measured in this crystal, though the bands that are used here have none. So it may really be no metal, and the results hold only for the calculated state.", "In this method it is a semimetal, whose few free carriers depend on how the Fermi level is smeared. Their plasma energy comes out about 0.4 eV, which is too rough to count as a value, and the plasmon gets none either.", "Up to 8 eV, the mean ε₂ of the transitions between bands has local peaks of 1.9 at 2.3 eV and 1.9 at 5.5 eV. It first reaches 1 at 1.65 eV.", "The absorption of a small sphere of it in water has no strong, clear peak between 0.5 and 5 eV, but rises to 21 μm² per μm³ by 5 eV. The sphere's plasmon needs ε₁ near −3.5 and a small ε₂.", "The remaining notes are on the crystal's structure and ground state.", "The crystal lies 20 meV per atom above another structure of this formula, one from our own calculations in space group P6_3/mmc."]}, "run_times": {"this_property": ["r²SCAN single point with independent-particle optics (2 atoms, 2,000 k-points, 10 empty bands): 9 s on 4 vCPUs (AMD EPYC)."]}}